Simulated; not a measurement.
{"formula": "Ca7Sb3N2", "space_group": "Cmmm", "property": "plasma frequency and Fermi velocity", "method": {"name": "r²SCAN", "program": "The DFT code and BoltzTraP2 26.3.1", "known_error": "In our tests on 28 metals, its plasma frequencies missed the measured ones by 13% in the median and were mostly too high, most of all in the magnets Fe and FeSn, at 1.7 and 2.6 times the measured."}, "notes": ["BoltzTraP2 interpolated the bands from 890 irreducible k-points. The sums over the Fermi surface are at 300 K, without spin–orbit coupling. The plasma frequency is Drude's, unscreened. All electrons are taken to have one mean free path λ, which isn't calculated. Correlations that make electrons heavier are left out."], "caution": "The crystal's structure or ground state is in some doubt; see the notes after the results.", "values": {"plasma_frequency_eV": 1.92, "rms_fermi_velocity_1e5_m_per_s": 3.07, "resistivity_times_mean_free_path_1e-16_ohm_m2": 45.4, "lowest_plasma_frequency_eV": 1.37, "highest_plasma_frequency_eV": 2.32, "resistivity_times_mean_free_path_along_best_axis_1e-16_ohm_m2": 31.0, "resistivity_times_mean_free_path_along_worst_axis_1e-16_ohm_m2": 104}, "structure": {"cell": {"a": 4.867, "b": 25.056, "c": 4.759}, "sites": [["Ca", "2a", 0, 0, 0], ["Ca", "4i", 0, 0.1935, 0], ["Ca", "4i", 0, 0.4026, 0], ["Ca", "4j", 0, 0.0967, 0.5], ["Sb", "2c", 0.5, 0, 0.5], ["Sb", "4j", 0, 0.3124, 0.5], ["N", "4i", 0, 0.0976, 0]], "relaxed_in": "r²SCAN", "starting_structure": "a calculated one from the Alexandria database"}, "ground_state": {"method": "r²SCAN", "program": "dft", "energy_above_hull_meV_per_atom": 76, "magnetic_order": "none"}, "notes_on_the_results": {"notes": ["The plasma frequency is 2.32 eV along b, 1.94 along a and 1.37 along c, with a root mean square of 1.92. On their own k-mesh, these sums have 0.36 states per eV and atom at the Fermi level.", "The resistivity times λ is 31.0 × 10⁻¹⁶ Ω m² along b, 41.3 along a and 104 along c, with a harmonic mean of 45.4.", "The remaining notes are on the crystal's structure and ground state.", "Another structure of this formula, one from Alexandria in space group I4/mmm, lies 47 meV per atom below the crystal."]}, "run_times": {"this_property": ["r²SCAN single point with band energies, 7 runs (12 atoms, 168 k-points): from 7 s (bands at 135 k-points) to 39 s (bands at 890 k-points) on 16 vCPUs, summing to 3.3 min.", "BoltzTraP2, band interpolation and Boltzmann transport, 4 runs (12 atoms, 5 bands): from 2 s (60 irreducible k-points) to 5 s (890 irreducible k-points) on 4 vCPUs (AMD EPYC), summing to 11 s.", "Together these used 53 vCPU-minutes."]}}